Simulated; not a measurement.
{"formula": "Y4Sb3", "space_group": "I-43d", "property": "a calculation that gave no result", "of": {"calculation": "the vibrations' shifts with pressure"}, "method": {"name": "the vibrations' shifts with pressure, for the crystal as relaxed in r²SCAN+rVV10", "program": "dft"}, "caution": "The crystal's structure or ground state is in some doubt; see the notes after the results.", "structure": {"cell": {"a": 9.19}, "sites": [["Y", "16c", 0.0724, 0.0724, 0.0724], ["Sb", "12a", 0.375, 0, 0.25]], "relaxed_in": "r²SCAN+rVV10", "starting_structure": "a calculated one from the Materials Project"}, "ground_state": {"method": "r²SCAN+rVV10", "program": "dft", "energy_above_hull_meV_per_atom": 34, "magnetic_order": "ferromagnetic"}, "notes_on_the_results": {"notes": ["The force constants of the relaxed, squeezed and stretched cells couldn't all be had. The electrons settled in another magnetic state.", "The remaining notes are on the crystal's structure and ground state.", "DFT often gives a metal weak moments that the real one lacks, so this one's may not be real."]}, "run_times": {"this_calculation": ["r²SCAN+rVV10 relaxation in a fixed cell, 3 runs (14 atoms, 7×7×7 k-mesh, spin-polarised): from 26 s (1 step) to 45 s (2 steps) on 16 vCPUs (AMD EPYC), summing to 1.8 min.", "r²SCAN+rVV10 finite-difference Γ-point phonons with their ground state (14 atoms, 7×7×7 k-mesh, spin-polarised): 14 min on 16 vCPUs (AMD EPYC).", "Together these used 4.3 vCPU-hours."]}}